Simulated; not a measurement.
{"property": "core-level binding energies and their shifts (XPS)", "surface": "bare Si₀.₅Ge₀.₅(100), with buckled dimers (p(2×2))", "species": "AcOH (acetic acid), adsorbed whole. 1 of its O is bonded to 1 Si of the surface.", "structure_from": "r²SCAN+rVV10 in our DFT code relaxed it, after a search with a learned potential. It's the lowest structure found in which the adsorbate stays whole, and its reactions, which may lead lower, weren't searched for. In that functional it lies at -1.42 eV from the clean slab and the free adsorbate.", "series": ["Core levels after adsorption of AcOH on the bare (100) faces of group IV, changing the crystal", "Core levels after adsorption of AcOH on Si₀.₅Ge₀.₅(100), changing how the surface is ended"], "slab": "The slab was cut from the bulk crystal, with 7 atomic layers and an H-capped back. The lowest 2 layers and their H are held. Here its cell has 28 Si, 28 Ge, 20 H, 2 C and 2 O in all, on 1.22 nm², which makes 0.82 of the added species per nm². The alloy is one random arrangement, with each layer half Ge and every dimer Si–Ge, whereas Ge gathers at a real face.", "definition": "A binding energy is the energy that takes one electron out of that atom's core shell, with the other electrons relaxed and the nuclei held, as in the main line of an X-ray photoelectron spectrum (XPS). It counts from the clean face's vacuum level, with the substrate's own lines held where they are on the clean face, as spectra are aligned in practice. A measured spectrum counts from the sample's Fermi level, and so lies several eV lower, so it's the distances between the lines here, the substrate's included, that compare with one. A shift is this line less the other, so that a positive one is a higher binding energy. Its initial-state part is the change in the depth of the shell's Kohn–Sham level without a hole, and its final-state part is the rest, which is negative where the hole is better screened. Satellites, multiplets and vibrations are left out.", "method": "Plane-wave PAW DFT in VASP 6.6.1, in r²SCAN, HSE06 and PBEsol, all on that one structure, with a cutoff of 450 eV, real-space projectors, Gaussian smearing of 0.05 eV, a shifted 2×2 mesh, and the Coulomb kernel cut off across the vacuum. The PAW files are Si_GW, Ge_d, H, C and O. Each energy is the difference of two self-consistent total energies, with and without the hole (ΔSCF). The hole is spherical and has no spin, and the rest of the core is frozen. The runs have no spin. The electron leaves the slab. Our own classical correction turns the thin slab, with a hole in every cell, into a thick solid with one hole. It treats the hole as a charge in a layered dielectric (after Komsa and Pasquarello, Phys. Rev. Lett. 110, 095505, 2013), whose permittivity is the slab's own answer to a field in r²SCAN. With a hole the bands' fillings are held, with few or no empty bands, so VASP's warnings of too few bands and of their order are expected. The energy is minimised until a step gains under 3 meV, or for at most 16 steps (twice, if those still gain over 30), in PBEsol from the ground state's orbitals, and then in each other functional from the last one's. That aims at the state which grows out of the ground state, though where the hole pulls an empty level down, electrons can drift into it. Ge's 3d shell is in the valence, so a hole in its 3p shell stands in for one in 3d. HSE06 took one point of that mesh, plus r²SCAN's change from there to the whole mesh. Charges are Bader's, from critic2, and count the hole's own. They're only a rough guide to a shift, since a hole makes its atom's basin swell, and the border between two atoms of one element moves easily. So a species' gain of Bader electrons overstates what the hole draws from the slab, most of all where its atom is bonded to the surface. A bond here is a distance within about 0.4 Å of the sum of two covalent radii.", "scale": "The calculation gives only differences, so each functional is made to match one measured line of each element, which no shift depends on: O 1s at 539.9 eV in H2O gas (as given by Ozaki et al., 2016); C 1s at 290.84 eV in CH4 gas (as given by Wang and Chong, 2025); Si 2p3/2 at 107.1 eV in SiH4 gas (our estimate from the 107.3 eV that Ozaki et al., 2016 give for Si 2p, which we take for the doublet's centre); Ge 3d5/2 at 36.85 eV in GeH4 gas (our estimate from the unresolved doublet's 36.9 eV in Perry and Jolly, 1973, on a later calibration).", "known_errors": "Our lab check was on bare and ended faces of Si, Ge, diamond and SiC, small organic molecules on Si and Ge, and bare III–V faces. r²SCAN missed 31 measured shifts between two lines of one element in one sample by 0.12 eV on average, or 25% of their mean size (HSE06 by 0.12 eV and PBEsol by 0.14 eV), and by 0.6 at most, and had the right sign in 24 of the 25 of 0.2 eV or more. It missed 6 distances between lines of unlike elements by 0.17 eV on average, or 0.06% (HSE06 by 0.16 eV and PBEsol by 0.24 eV), and by 0.3 at most. In a change of those from one species or surface to another it missed by 0.23 eV, or 25% of the changes' mean size. That met our own marks. On the molecules by which we chose the PAW files, r²SCAN's shifts differed on average from those of all-electron PySCF, whose whole core relaxes, by 0.03 eV for O (2%; 8 molecules; 0.05 eV in the final-state part alone), 0.05 eV for C (1%; 10 molecules; 0.03 eV in the final-state part alone), 0.18 eV for Si (7%; 6 molecules; 0.11 eV in the final-state part alone) and 0.04 eV for Ge (1%; 5 molecules; 0.10 eV in the final-state part alone). In tests on a few insulators and semiconductors, a line moved by 0.03 eV on average and 0.16 at most with the holes twice as far apart, at the same coverage (21 holes, in PBEsol); by 0.03 eV on average and 0.10 at most with a thicker slab (9 holes, in PBEsol); by 0.01 eV on average and 0.08 at most with a finer k-mesh (15 holes, in PBEsol); by 0.03 eV on average and 0.13 at most with a cutoff of 600 eV and exact projectors (9 holes, in r²SCAN). Between our thin slabs of one compound, the distance of the substrate's own lines from each other varies by up to about 0.4 eV (0.7 in SrTiO₃). No shift of a surface species from a free molecule was checked against measurements, and such a one also has the error of the face's vacuum level. The lines are for this coverage, and include the field of the species in the other cells. In three PBEsol tests outside metals, a quarter of the coverage moved a line by 0.14 to 0.37 eV, or 14 to 27% of the species' change to the vacuum level. A line also depends on its structure: bonds 0.02 Å shorter moved one molecule's Hf 4f by 0.22 eV.", "substrate": {"about": "Its own lines are of a hole on one atom near the clean slab's middle, which is only 4 Å under its outermost atoms, moved by their initial-state shifts to the mean of that element's atoms there.", "binding_energy_eV": {"Si 2p3/2": {"r²SCAN": 104.21, "HSE06": 104.23, "PBEsol": 104.29}, "Ge 3d5/2": {"r²SCAN": 33.92, "HSE06": 33.94, "PBEsol": 33.93}}, "standard_deviation_of_those_atoms'_levels_in_r²SCAN_eV": {"Si": 0.13, "Ge": 0.08}, "electronic_permittivity_in_the_slab's_middle_in_r²SCAN": 14.0, "change_of_the_vacuum_level_from_the_clean_face's_in_r²SCAN_eV": -0.94}, "lines": [{"line": "O 1s", "atom": "O1", "which_is": "O in AcOH, bonded to C, and to Si of the surface", "atoms_like_it_with_itself": 1, "bond_lengths_ang": {"C": [1.26], "surface Si": [1.81]}, "height_over_the_clean_face's_outermost_heavy_atom_ang": 0.9, "doubt": "Its energy was slow to settle, probably as electrons drifted into a level that the hole pulls down. So every functional's value may include some or all of that transfer, and a measured line may be split, or lie higher. ", "binding_energy_eV": {"r²SCAN": 538.72, "HSE06": 538.73, "PBEsol": 538.63}, "shifts": [{"from": "free AcOH's O bonded to C", "eV": {"r²SCAN": 0.53, "HSE06": 0.53, "PBEsol": 0.37}, "initial-state_part_in_r²SCAN_eV": 3.17, "final-state_part_in_r²SCAN_eV": -2.64}], "in_r²SCAN": {"bader_charge_without_and_with_the_hole_e": [-1.36, -0.82], "species'_gain_of_bader_electrons_with_the_hole": 0.33, "correction_for_the_hole's_images_already_included_eV": 2.52}}, {"line": "C 1s", "atom": "C2", "which_is": "C in AcOH, bonded to 2 O and C", "atoms_like_it_with_itself": 1, "bond_lengths_ang": {"O": [1.26, 1.29], "C": [1.48]}, "height_over_the_clean_face's_outermost_heavy_atom_ang": 2.1, "doubt": "Its energy was slow to settle, probably as electrons drifted into a level that the hole pulls down. So every functional's value may include some or all of that transfer, and a measured line may be split, or lie higher. ", "binding_energy_eV": {"r²SCAN": 293.5, "HSE06": 293.89, "PBEsol": 293.2}, "shifts": [{"from": "free AcOH's C bonded to 2 O and C", "eV": {"r²SCAN": -1.75, "HSE06": -1.59, "PBEsol": -1.97}, "initial-state_part_in_r²SCAN_eV": 2.55, "final-state_part_in_r²SCAN_eV": -4.3}], "in_r²SCAN": {"bader_charge_without_and_with_the_hole_e": [1.55, 0.35], "species'_gain_of_bader_electrons_with_the_hole": 0.82, "correction_for_the_hole's_images_already_included_eV": 2.29}}, {"line": "O 1s", "atom": "O3", "which_is": "O in AcOH, bonded to H and C", "atoms_like_it_with_itself": 1, "bond_lengths_ang": {"H": [1.03], "C": [1.29]}, "height_over_the_clean_face's_outermost_heavy_atom_ang": 2.5, "doubt": "Its energy was slow to settle, probably as electrons drifted into a level that the hole pulls down. So every functional's value may include some or all of that transfer, and a measured line may be split, or lie higher. ", "binding_energy_eV": {"r²SCAN": 538.99, "HSE06": 539.02, "PBEsol": 538.85}, "shifts": [{"from": "free AcOH's O bonded to H and C", "eV": {"r²SCAN": -1.15, "HSE06": -1.13, "PBEsol": -1.29}, "initial-state_part_in_r²SCAN_eV": 1.88, "final-state_part_in_r²SCAN_eV": -3.03}], "in_r²SCAN": {"bader_charge_without_and_with_the_hole_e": [-1.21, -0.74], "species'_gain_of_bader_electrons_with_the_hole": 0.52, "correction_for_the_hole's_images_already_included_eV": 2.59}}, {"line": "C 1s", "atom": "C4", "which_is": "C in AcOH, bonded to 3 H and C", "atoms_like_it_with_itself": 1, "bond_lengths_ang": {"H": [1.09, 1.09, 1.09], "C": [1.48]}, "height_over_the_clean_face's_outermost_heavy_atom_ang": 3.1, "doubt": "Its energy was slow to settle, probably as electrons drifted into a level that the hole pulls down. So every functional's value may include some or all of that transfer, and a measured line may be split, or lie higher. ", "binding_energy_eV": {"r²SCAN": 291.37, "HSE06": 291.42, "PBEsol": 291.21}, "shifts": [{"from": "free AcOH's C bonded to 3 H and C", "eV": {"r²SCAN": -0.21, "HSE06": -0.19, "PBEsol": -0.35}, "initial-state_part_in_r²SCAN_eV": 1.5, "final-state_part_in_r²SCAN_eV": -1.71}], "in_r²SCAN": {"bader_charge_without_and_with_the_hole_e": [0.01, -1.14], "species'_gain_of_bader_electrons_with_the_hole": 0.29, "correction_for_the_hole's_images_already_included_eV": 2.98}}, {"line": "Si 2p3/2", "atom": "Si5", "which_is": "surface Si bonded to 2 Si and Ge, and to O of the species", "atoms_like_it_with_itself": 1, "bond_lengths_ang": {"Si": [2.35, 2.36], "Ge": [2.5], "species O": [1.81]}, "height_over_the_clean_face's_outermost_heavy_atom_ang": -0.7, "binding_energy_eV": {"r²SCAN": 105.07, "HSE06": 105.12, "PBEsol": 105.08}, "shifts": [{"from": "the substrate's own line", "eV": {"r²SCAN": 0.86, "HSE06": 0.89, "PBEsol": 0.79}, "initial-state_part_in_r²SCAN_eV": 0.63, "final-state_part_in_r²SCAN_eV": 0.23}], "in_r²SCAN": {"bader_charge_without_and_with_the_hole_e": [0.35, -0.32], "correction_for_the_hole's_images_already_included_eV": 2.29}}], "agreement_of_the_functionals": {"shifts_whose_sign_they_agree_on": 5, "shifts_whose_sign_they_disagree_on": 0, "their_mean_span": "0.19 eV, or 22% of the shifts' mean size"}, "clean_face's_top_atoms'_binding_energies_in_r²SCAN_eV": ["Si bonded to 3 Ge, 0.9 Å deep: 104.36", "Si bonded to Si and 2 Ge, 0.9 Å deep: 104.31", "Si bonded to 2 Si and Ge, 0.9 Å deep: 104.28", "Si bonded to Si and 3 Ge, 1.6 Å deep: 104.17"], "structure": {"about": "In Å, with z along the outward normal. The atoms with lines are numbered, and the rest of the species and the slab's nearest atoms follow.", "cell_ang": [[11.067, 0.0, 0.0], [0.0, 11.067, 0.0], [0.0, 0.0, 24.0]], "atoms": ["O1 0.00 0.00 0.00", "C2 0.44 -0.07 1.18", "O3 1.37 -0.87 1.57", "C4 -0.12 0.85 2.19", "Si5 0.52 -0.69 -1.59", "H 0.02 0.46 3.20", "H -1.17 1.05 1.98", "H 0.42 1.80 2.10", "H 1.75 -1.45 0.80", "Ge 2.34 -2.32 -1.06", "Si 1.47 1.19 -2.65", "Si -1.40 -1.69 -2.52", "Ge -0.08 -2.89 -4.09", "Si 2.72 -0.15 -4.12"]}, "run_times": ["the ground state of a slab in VASP, in PBEsol and then r²SCAN, with its answer to a field (80 atoms): 1,583 s on 16 vCPUs (AMD EPYC).", "the ground state of a slab in VASP, in PBEsol and then r²SCAN and then HSE06 (80 atoms): 1,129 s on 16 vCPUs (AMD EPYC).", "a core hole of a slab in VASP, in PBEsol and then r²SCAN, 5 runs (80 atoms): 307 to 568 s each on 16 vCPUs (AMD EPYC).", "a core hole of a slab in VASP, in PBEsol and then r²SCAN and then HSE06, 5 runs (80 atoms): 919 to 1,546 s each on 16 vCPUs (AMD EPYC)."]}